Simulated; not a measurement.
{"formula": "Gd3CuO6", "space_group": "P-1", "property": "surface energy and band edges", "of": {"face": "(0 0 1)", "terminations": ["half a plane of O, with Cu at 0.81 Å beneath it as cut", "half a plane of O, with O at 0.46 Å and Gd at 0.70 Å beneath it as cut"]}, "method": {"name": "r²SCAN on a slab", "program": "dft"}, "notes": ["The cut leaves half of one plane on each side, and a face that ends in a whole plane can have very different values.", "The cut breaks 14.9 Gd–O (2.40 to 2.90 Å) and 7.5 Cu–O (1.83 to 1.87 Å) bonds per nm², for the two new faces together.", "The slab's two sides differ, so its energy and stress are their means, and any pair of numbers is in the order of the terminations.", "The slab is bare and stoichiometric. A learned potential (PET-OMat, with Tb for Gd) chose its cut and starting positions, from which r²SCAN relaxed it, with its middle held.", "The remaining notes are on the crystal's structure and ground state.", "r²SCAN can choose the wrong magnetic order, or give one to a crystal that really has none."], "caution": "Some of these results are doubtful; see the notes after them.", "values": {"mean_surface_energy_J_per_m2": null, "ionisation_energy_eV": null, "electron_affinity_eV": null}, "structure": {"cell": {"a": 3.682, "b": 5.452, "c": 6.823, "alpha": 91.61, "beta": 102.54, "gamma": 91.09}, "sites": [["Gd", "1a", 0, 0, 0], ["Gd", "2i", 0.3907, 0.4716, 0.728], ["Cu", "1b", 0, 0, 0.5], ["O", "2i", 0.1238, 0.796, 0.308], ["O", "2i", 0.1424, 0.2782, 0.3778], ["O", "2i", 0.4861, 0.7436, 0.9848]], "relaxed_in": "r²SCAN", "starting_structure": "a calculated one, made by putting other elements into a structure from the Materials Project or the Crystallography Open Database and relaxing it with the learned potential PET-OMat", "slab": {"atoms": 120, "thickness_A": 20.0, "surface_cell": {"a": 7.36, "b": 10.9, "gamma": 91.1}}}, "ground_state": {"method": "r²SCAN", "program": "dft", "energy_above_hull_meV_per_atom": 14, "magnetic_order": "antiferromagnetic"}, "notes_on_the_results": {"notes": ["The slab, or the cell that it's set against, may not have kept the crystal's state of spins and orbitals, since the slab has under a quarter of that cell's gap. So its figures are unreliable, and none is given as a value.", "The remaining notes are on the crystal's structure and ground state.", "At its size, the gap in r²SCAN is typically 20 to 40% too narrow, by our tests, and can be under half the real one."], "on_the_method": {"known_error": "None applies, since it gives no value."}}, "run_times": {"this_property": ["The learned potential PET-OMat, first guess at the structure, which DFT may not use (20 atoms): 14 s on 4 vCPUs (Intel Xeon).", "The learned potential PET-OMat, screening and relaxations of candidate slabs, 4 runs: from 2.1 min (at most 96 atoms, 1 face) to 5.8 min (at most 96 atoms, 12 faces) on 16 vCPUs, summing to 14 min.", "r²SCAN relaxation in a fixed cell, 6 runs (9 k-points, spin-polarised, cell with vacuum): from 2.4 min (80 atoms, 6 steps) to 18 min (120 atoms, 7 steps) on 16 vCPUs (AMD EPYC), summing to 40 min.", "r²SCAN single point, 13 runs (spin-polarised): from 27 s (20 atoms, 128 k-points) to 11 min (120 atoms, 12 k-points, cell with vacuum) on 16 vCPUs (AMD EPYC), summing to 44 min.", "r²SCAN single point with band energies, 5 runs (spin-polarised): from 16 s (20 atoms, 36 k-points, bands at 1 k-point) to 18 min (120 atoms, 12 k-points, bands at 17 k-points, cell with vacuum) on 16 vCPUs (AMD EPYC), summing to 32 min.", "HSE06 single point with band energies (20 atoms, 36 k-points, bands at 3 k-points, spin-polarised): 70 s on 16 vCPUs (AMD EPYC).", "HSE06 single point, 2 runs (spin-polarised, cell with vacuum): 3.1 h (60 atoms, 6 k-points) and 3.8 h (80 atoms, 4 k-points) on 32 vCPUs.", "HSE06 single point, unfinished (80 atoms, 6 k-points, spin-polarised, cell with vacuum): 5.0 h on 32 vCPUs (AMD EPYC).", "HSE06 single point, with its SCF unconverged (60 atoms, 6 k-points, spin-polarised, cell with vacuum): 19 min on 32 vCPUs (AMD EPYC).", "Together these used 425 vCPU-hours.", "These runs were for 3 cuts of its faces together."]}}